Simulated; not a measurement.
{"series": "surface segregation, as the face changes (dopant: S; its sublattice: anion sites; crystal: GaAs; cover: none)", "what_changes": "the face", "about": "These values are gathered from the members' own records, and the series may have further members that aren't given here. A pair of members is compared in the methods that have both. The methods disagree on it if two put it in opposite orders, each by more than any stated margin, and it's otherwise too close to tell if one is within that margin. Signs are counted likewise. A percentage is null where the mean size is within the margin. Agreement between methods doesn't show that they're right.", "quantities": [{"quantity": "the segregation energy from a deep layer to the lowest site in the outermost layer of the atoms that it replaces, with any cover left in place, in eV", "methods_and_checks": ["Plane-wave PAW DFT on slabs in the DFT code, with no zero-point terms. The structures were relaxed with r²SCAN+rVV10, and any other method is a single point on those. This sort of step missed our check against measurements. Against 6 measured segregation enthalpies on Si(001) and Ge(001), r²SCAN+rVV10 was off by 0.29 eV on average (53% of their mean size), and too low in 4. On the same structures the error was 0.30 eV (53%) in HSE06-D3(BJ), 0.26 eV (47%) in rev-vdW-DF2, 0.28 eV (51%) in RPBE. Of 9 differences over 0.3 eV between those cases, r²SCAN+rVV10 had the right sign in 8, and was off by 0.39 eV (72%) on average. The references are all one laboratory's, from growth that may not have reached equilibrium, and no compound was checked. RPBE has no dispersion term, so can put a state that dispersion binds, as it does a large adsorbed molecule, far too high. The methods' agreement is therefore also counted without it. "], "members": [{"member": "(001)-c(4×4)β", "note": "Its own record lists a doubt.", "r²SCAN+rVV10": 0.16, "HSE06-D3(BJ)": 0.04, "rev-vdW-DF2": 0.36, "RPBE": 0.35}, {"member": "(001)-β2(2×4)", "note": "Its own record lists a doubt. Its deep reference's carrier is trapped far from the dopant, so the value depends on that depth.", "r²SCAN+rVV10": -0.44, "HSE06-D3(BJ)": -0.58, "rev-vdW-DF2": -0.28, "RPBE": -0.22}, {"member": "(110)", "note": "Its own record lists a doubt. On a finer k-mesh, r²SCAN+rVV10 gives -0.83 eV. The program warned of one of its states in HSE06-D3(BJ).", "r²SCAN+rVV10": -0.94, "HSE06-D3(BJ)": -1.03, "rev-vdW-DF2": -0.75, "RPBE": -0.78}, {"member": "(111)A-2×2", "note": "Its own record lists a doubt. On a finer k-mesh, r²SCAN+rVV10 gives -0.57 eV.", "r²SCAN+rVV10": -0.6, "HSE06-D3(BJ)": -0.67, "rev-vdW-DF2": -0.35, "RPBE": -0.45}, {"member": "(111)B-2×2", "note": "Its own record lists a doubt. On a finer k-mesh, r²SCAN+rVV10 gives 0.05 eV.", "r²SCAN+rVV10": -0.01, "HSE06-D3(BJ)": -0.2, "rev-vdW-DF2": 0.37, "RPBE": 0.39}], "agreement": {"margin": 0.03, "all methods but RPBE": {"on_each_member's_sign": {"agree": 4, "disagree": 1}, "on_each_pair's_order": {"agree": 9, "disagree": 0, "too_close_to_tell": 1}}, "all methods": {"on_each_member's_sign": {"agree": 4, "disagree": 1}, "on_each_pair's_order": {"agree": 9, "disagree": 1}}, "HSE06-D3(BJ) against r²SCAN+rVV10": {"on_each_member's_sign": {"agree": 4, "disagree": 0, "too_close_to_tell": 1}, "on_each_pair's_order": {"agree": 10, "disagree": 0}, "mean_difference": -0.122, "mean_absolute_difference_as_percent_of_the_mean_size": 28.4, "mean_absolute_difference_in_changes_between_members_as_percent_of_their_mean_size": 10.4}, "rev-vdW-DF2 against r²SCAN+rVV10": {"on_each_member's_sign": {"agree": 4, "disagree": 0, "too_close_to_tell": 1}, "on_each_pair's_order": {"agree": 9, "disagree": 0, "too_close_to_tell": 1}, "mean_difference": 0.236, "mean_absolute_difference_as_percent_of_the_mean_size": 54.9, "mean_absolute_difference_in_changes_between_members_as_percent_of_their_mean_size": 17.9}, "RPBE against r²SCAN+rVV10": {"on_each_member's_sign": {"agree": 4, "disagree": 0, "too_close_to_tell": 1}, "on_each_pair's_order": {"agree": 9, "disagree": 1}, "mean_difference": 0.224, "mean_absolute_difference_as_percent_of_the_mean_size": 52.1, "mean_absolute_difference_in_changes_between_members_as_percent_of_their_mean_size": 20.1}}}, {"quantity": "the segregation energy from a deep layer to the lowest site in the second outermost layer of the atoms that it replaces, with any cover left in place, in eV", "methods_and_checks": ["Plane-wave PAW DFT on slabs in the DFT code, with no zero-point terms. The structures were relaxed with r²SCAN+rVV10, and any other method is a single point on those. This sort of step missed our check against measurements. Against 6 measured segregation enthalpies on Si(001) and Ge(001), r²SCAN+rVV10 was off by 0.29 eV on average (53% of their mean size), and too low in 4. On the same structures the error was 0.30 eV (53%) in HSE06-D3(BJ), 0.26 eV (47%) in rev-vdW-DF2, 0.28 eV (51%) in RPBE. Of 9 differences over 0.3 eV between those cases, r²SCAN+rVV10 had the right sign in 8, and was off by 0.39 eV (72%) on average. The references are all one laboratory's, from growth that may not have reached equilibrium, and no compound was checked. RPBE has no dispersion term, so can put a state that dispersion binds, as it does a large adsorbed molecule, far too high. The methods' agreement is therefore also counted without it. "], "members": [{"member": "(001)-c(4×4)β", "note": "Its own record lists a doubt.", "r²SCAN+rVV10": -0.78, "HSE06-D3(BJ)": -0.93, "rev-vdW-DF2": -0.42, "RPBE": -0.51}, {"member": "(001)-β2(2×4)", "note": "Its own record lists a doubt. Its deep reference's carrier is trapped far from the dopant, so the value depends on that depth.", "r²SCAN+rVV10": -0.96, "HSE06-D3(BJ)": -1.09, "rev-vdW-DF2": -0.59, "RPBE": -0.62}, {"member": "(110)", "note": "Its own record lists a doubt. On a finer k-mesh, r²SCAN+rVV10 gives -0.35 eV. The program warned of one of its states in HSE06-D3(BJ).", "r²SCAN+rVV10": -0.46, "HSE06-D3(BJ)": -0.48, "rev-vdW-DF2": -0.39, "RPBE": -0.43}, {"member": "(111)A-2×2", "note": "Its own record lists a doubt. On a finer k-mesh, r²SCAN+rVV10 gives -0.13 eV. The program warned of one of its states in HSE06-D3(BJ).", "r²SCAN+rVV10": -0.1, "HSE06-D3(BJ)": -0.14, "rev-vdW-DF2": -0.07, "RPBE": -0.08}, {"member": "(111)B-2×2", "note": "Its own record lists a doubt. On a finer k-mesh, r²SCAN+rVV10 gives -0.54 eV.", "r²SCAN+rVV10": -0.59, "HSE06-D3(BJ)": -0.75, "rev-vdW-DF2": -0.23, "RPBE": -0.31}], "agreement": {"margin": 0.03, "all methods but RPBE": {"on_each_member's_sign": {"agree": 5, "disagree": 0}, "on_each_pair's_order": {"agree": 8, "disagree": 1, "too_close_to_tell": 1}}, "all methods": {"on_each_member's_sign": {"agree": 5, "disagree": 0}, "on_each_pair's_order": {"agree": 8, "disagree": 1, "too_close_to_tell": 1}}, "HSE06-D3(BJ) against r²SCAN+rVV10": {"on_each_member's_sign": {"agree": 5, "disagree": 0}, "on_each_pair's_order": {"agree": 10, "disagree": 0}, "mean_difference": -0.1, "mean_absolute_difference_as_percent_of_the_mean_size": 17.3, "mean_absolute_difference_in_changes_between_members_as_percent_of_their_mean_size": 19.1}, "rev-vdW-DF2 against r²SCAN+rVV10": {"on_each_member's_sign": {"agree": 5, "disagree": 0}, "on_each_pair's_order": {"agree": 8, "disagree": 1, "too_close_to_tell": 1}, "mean_difference": 0.238, "mean_absolute_difference_as_percent_of_the_mean_size": 41.2, "mean_absolute_difference_in_changes_between_members_as_percent_of_their_mean_size": 47.5}, "RPBE against r²SCAN+rVV10": {"on_each_member's_sign": {"agree": 5, "disagree": 0}, "on_each_pair's_order": {"agree": 9, "disagree": 1}, "mean_difference": 0.188, "mean_absolute_difference_as_percent_of_the_mean_size": 32.5, "mean_absolute_difference_in_changes_between_members_as_percent_of_their_mean_size": 43.6}}}]}